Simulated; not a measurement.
{"series": "On bare rutile TiO₂(110), one Ti atom takes one acac after another", "what_changes": "their number", "about": "These values are gathered from the members' own records, and the series may have further members that aren't given here. A pair of members is compared in the methods that have both. The methods disagree on it if two put it in opposite orders, each by more than any stated margin, and it's otherwise too close to tell if one is within that margin. Signs are counted likewise. A percentage is null where the mean size is within the margin. Agreement between methods doesn't show that they're right.", "quantities": [{"quantity": "the energy to take up the last ligand from its acid, in eV", "methods_and_checks": ["A model of a step in thermal atomic layer etching. Materials and reagents are varied systematically, so this pair needn't be a known or workable etch. Each value is the energy of its equation's right side less the left, so a large positive one is a very unfavourable step. What isn't in square brackets is a gas. Each gas is the one written molecule, though some would condense or form dimers, as those of Al and Ga do strongly. Plane-wave PAW DFT, with no zero-point terms. Learned potentials proposed the structures, r²SCAN+rVV10 converged them, and any other method is a single point on those. RPBE has no dispersion term, so can put a state that dispersion binds, as it does a large adsorbed molecule, far too high. This sort missed our check against whether acetylacetone etches oxide powders continuously, a little or not at all, which tests only an order. Over 9 cases, the energy of an atom's whole removal from one flat face in r²SCAN+rVV10 put 7 of 20 like pairs (35%) in the measured order, where the mark was 75% and chance gives 50%. So these energies alone don't tell which oxides an acid etches. No other acid was tested. Split afterwards, 4 of 6 pairs of one valence were right, but only 3 of the other 14. The likely reason is that these energies lack the entropy of the gas that is used up, and so favour a metal that takes more ligands. With two or more ligands on the atom, one search alone can miss a far lower form. "], "members": [{"member": "1", "note": "[surface] + Hacac → [Ti with 1 acac, 1 H]. acac is acetylacetonate. Its own record lists a doubt.", "r²SCAN+rVV10": -2.27, "HSE06-D3(BJ)": -2.29, "rev-vdW-DF2": -1.86, "RPBE": -0.25, "ωB97M-V": -2.37}, {"member": "2", "note": "[Ti with 1 acac, 1 H] + Hacac → [Ti with 2 acac, 2 H]. With 2 acac, the Ti atom has moved 5.3 Å from its site, and is already partly removed. acac is acetylacetonate. By a learned potential, the surface with 2 acac on its Ti atom and 2 H on its O atoms is metastable by about 1.3 eV. Its own record lists a doubt.", "r²SCAN+rVV10": -0.66, "HSE06-D3(BJ)": -0.54, "rev-vdW-DF2": -0.48, "RPBE": 0.9, "ωB97M-V": -0.73}, {"member": "3", "note": "[Ti with 2 acac, 2 H] + Hacac → [Ti with 3 acac, 3 H]. With 2 acac, the Ti atom has moved 5.3 Å from its site, and is already partly removed. With 3 acac, the Ti atom has moved 5.5 Å from its site, and is already partly removed. acac is acetylacetonate. By a learned potential, the surface with 2 acac on its Ti atom and 2 H on its O atoms is metastable by about 1.3 eV. Its own record lists a doubt.", "r²SCAN+rVV10": -0.93, "HSE06-D3(BJ)": -0.94, "rev-vdW-DF2": -0.69, "RPBE": 0.66, "ωB97M-V": -1.14}, {"member": "4", "note": "[Ti with 3 acac, 3 H] + Hacac → [Ti with 4 acac, 4 H]. With 3 acac, the Ti atom has moved 5.5 Å from its site, and is already partly removed. With 4 acac, the Ti atom has moved 6.0 Å from its site, and is already partly removed. acac is acetylacetonate. By a learned potential, the surface with 3 acac on its Ti atom and 3 H on its O atoms is metastable by about 1.1 eV. Its own record lists a doubt.", "r²SCAN+rVV10": -1.05, "HSE06-D3(BJ)": -0.98, "rev-vdW-DF2": -0.82, "RPBE": 0.9, "ωB97M-V": -1.09}], "agreement": {"margin": 0.03, "all methods but RPBE": {"on_each_member's_sign": {"agree": 4, "disagree": 0}, "on_each_pair's_order": {"agree": 5, "disagree": 1}}, "all methods": {"on_each_member's_sign": {"agree": 1, "disagree": 3}, "on_each_pair's_order": {"agree": 4, "disagree": 1, "too_close_to_tell": 1}}, "HSE06-D3(BJ) against r²SCAN+rVV10": {"on_each_member's_sign": {"agree": 4, "disagree": 0}, "on_each_pair's_order": {"agree": 6, "disagree": 0}, "mean_difference": 0.04, "mean_absolute_difference_as_percent_of_the_mean_size": 4.5, "mean_absolute_difference_in_changes_between_members_as_percent_of_their_mean_size": 10.1}, "rev-vdW-DF2 against r²SCAN+rVV10": {"on_each_member's_sign": {"agree": 4, "disagree": 0}, "on_each_pair's_order": {"agree": 6, "disagree": 0}, "mean_difference": 0.265, "mean_absolute_difference_as_percent_of_the_mean_size": 21.6, "mean_absolute_difference_in_changes_between_members_as_percent_of_their_mean_size": 14.1}, "ωB97M-V against r²SCAN+rVV10": {"on_each_member's_sign": {"agree": 4, "disagree": 0}, "on_each_pair's_order": {"agree": 5, "disagree": 1}, "mean_difference": -0.105, "mean_absolute_difference_as_percent_of_the_mean_size": 8.6, "mean_absolute_difference_in_changes_between_members_as_percent_of_their_mean_size": 10.9}, "RPBE against r²SCAN+rVV10": {"on_each_member's_sign": {"agree": 1, "disagree": 3}, "on_each_pair's_order": {"agree": 4, "disagree": 1, "too_close_to_tell": 1}, "mean_difference": 1.78, "mean_absolute_difference_as_percent_of_the_mean_size": 145.0, "mean_absolute_difference_in_changes_between_members_as_percent_of_their_mean_size": 35.2}}}]}